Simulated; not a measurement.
{"material": "amorphous Hf₄₆Al₂₆La₁₅Zr₁₃ oxynitride with 34% N", "nominal_atomic_percent": {"Al": 10.26, "Hf": 18.15, "La": 5.92, "N": 20.58, "O": 39.96, "Zr": 5.13}, "how_its_cells_were_made": "The learned potential PET-MAD-S 1.6 cooled 6 melts of about 100 atoms (starting temperature 4300 to 4500 K) at 94 to 98 K/ps, with its pressure corrected to DFT's, to 45% of their starting temperature, and then to 300 K in a few ps. VASP, in r²SCAN+rVV10 without spin, then relaxed each glass's atoms and volume at 0 K. Springs kept the hot anions from pairing. So fast a quench leaves more disorder than a real glass has, and the composition may really crystallise or unmix.", "cell": "Number 2 of 6. One cell's values scatter about the glass's.", "atoms_in_the_cell": {"Al": 11, "Hf": 18, "La": 6, "N": 21, "O": 40, "Zr": 5}, "structure": {"method": "A learned potential's quench, last relaxed in r²SCAN+rVV10 by our DFT code.", "cubic_cell_side_angstrom": 11.016, "positions_angstrom": {"Al": [[3.15, 3.34, 6.58], [4.18, 4.88, 2.32], [0.71, 0.17, 7.05], [4.8, 2.14, 3.51], [6.34, 2.21, 9.68], [3.29, 0.79, 5.96], [5.83, 9.03, 6.15], [4.64, 6.39, 7.69], [9.49, 4.4, 6.2], [0.58, 2.89, 6.85], [10.39, 1.39, 9.87]], "Hf": [[6.1, 5.55, 10.95], [2.73, 8.97, 6.67], [8.51, 2.69, 0.99], [7.19, 4.47, 3.26], [7.5, 6.98, 7.29], [1.16, 4.16, 3.51], [7.43, 11.0, 3.53], [6.52, 7.78, 2.74], [4.17, 6.31, 4.9], [9.55, 9.81, 1.13], [0.42, 4.06, 9.91], [8.7, 4.65, 9.08], [10.04, 7.57, 10.08], [0.51, 10.55, 4.06], [4.45, 10.12, 3.78], [9.54, 2.11, 4.03], [0.63, 1.71, 1.5], [5.05, 0.74, 0.84]], "La": [[8.53, 10.81, 7.21], [6.73, 8.97, 10.17], [1.39, 6.0, 7.2], [6.61, 2.92, 6.44], [2.84, 7.07, 10.38], [2.96, 0.42, 9.34]], "N": [[9.14, 9.48, 10.18], [10.23, 3.19, 2.2], [4.22, 5.19, 0.52], [6.49, 9.49, 4.47], [7.65, 4.56, 1.24], [1.03, 2.13, 10.42], [4.32, 10.13, 6.18], [5.65, 0.66, 2.88], [0.11, 5.89, 3.16], [10.07, 5.41, 10.64], [2.84, 5.38, 3.46], [10.77, 4.15, 8.0], [8.14, 6.51, 3.3], [6.35, 7.33, 0.8], [5.63, 7.14, 6.28], [1.96, 1.72, 7.16], [2.42, 7.38, 5.39], [8.03, 4.96, 7.16], [3.83, 5.03, 6.76], [4.55, 2.22, 10.16], [10.07, 7.8, 1.11]], "O": [[9.53, 0.12, 3.25], [10.47, 0.74, 8.27], [6.93, 1.54, 0.23], [9.86, 0.92, 0.51], [5.64, 6.49, 9.13], [3.34, 7.57, 8.06], [10.44, 10.84, 5.82], [10.98, 8.56, 4.0], [3.56, 1.11, 4.24], [9.36, 2.86, 9.98], [5.12, 10.58, 10.25], [8.53, 3.98, 4.68], [2.26, 4.71, 9.74], [10.17, 2.74, 5.88], [5.54, 5.7, 3.2], [4.43, 3.09, 2.07], [1.84, 10.67, 5.63], [4.41, 2.12, 6.52], [0.72, 7.18, 9.13], [0.63, 1.64, 3.7], [1.83, 3.4, 1.76], [7.82, 2.23, 2.83], [2.25, 7.74, 1.49], [2.49, 9.43, 10.42], [5.73, 3.38, 4.34], [2.92, 0.89, 0.94], [8.81, 7.9, 6.18], [7.89, 1.12, 5.26], [6.87, 9.09, 7.64], [0.56, 10.58, 1.81], [4.45, 9.83, 1.71], [2.36, 9.59, 3.44], [7.68, 9.58, 1.93], [4.57, 7.96, 3.66], [1.54, 9.92, 7.96], [10.51, 5.76, 5.77], [7.08, 1.48, 8.24], [1.63, 3.84, 5.64], [8.32, 6.77, 9.19], [6.88, 3.94, 9.61]], "Zr": [[9.69, 7.11, 4.53], [3.23, 3.35, 0.12], [9.63, 5.84, 1.63], [1.69, 7.35, 3.36], [2.46, 9.81, 1.32]]}}, "density": {"method": "The volume that VASP's r²SCAN+rVV10 gave after the learned potential's quench.", "known_error": "It was 4% from the measured density (root mean square) in 45 oxide glasses and dense films.", "g_per_cm3": 7.12}, "thermal_conductivity": {"method": "Calculated by the harmonic theory of Allen and Feldman, in r²SCAN+rVV10 without spin, by our plane-wave PAW DFT code. That relaxed the cell's atoms again at its volume, to 0.003 eV/Å, and found its force constants by perturbation theory, at 500 eV and Γ. They were interpolated to 4×4×4 wavevectors, with the long-ranged forces of the Born charges. A mode's diffusivity sums its couplings to the others by the heat flux, and we gave that sum's delta function a Gaussian's standard deviation of 1.2 meV, which is four spacings of the lower half of the modes. The modes have Bose–Einstein statistics, and the structure is frozen at every temperature. Anharmonicity, the long free paths of sound waves, any electrons' heat and a film's interfaces are left out.", "known_error": "It usually reads low, and it failed its check on films. For about 55 bulk oxide glasses at room temperature, it gave a median 0.8 of the measured value, and 0.65 to 1.1 for eight in ten. About a quarter of those were measured as diffusivities, which we multiplied by our own heat capacities. For 19 oxide and nitride films the median was 0.8 too, but that range was 0.5 to 1.6, and it predicted the changes between one laboratory's films no better than assuming none. In–Zn and In–Ga–Zn oxides read 0.45 to 0.75, and no oxide of Hf or Zr could be checked. Other temperatures are nearly unchecked, and the cold values can be much lower still, as Si₃N₄'s was at 100 K.", "at_300_k_w_per_m_k": 0.753, "along_x_y_and_z_at_300_k_w_per_m_k": [0.75, 0.791, 0.719], "by_temperature_w_per_m_k": {"100 K": 0.355, "150 K": 0.495, "200 K": 0.607, "250 K": 0.691, "300 K": 0.753, "400 K": 0.833, "500 K": 0.879, "600 K": 0.906}}, "dielectric_response": {"method": "Perturbation theory in r²SCAN+rVV10 by our DFT code, on a shifted 2×2×2 mesh, with the ions' part from the harmonic modes at Γ. One soft mode can dominate that part in a cell.", "known_error": "These weren't themselves checked against measurements. In 356 oxide cells both constants were a median 2% above those of a method in VASP, whose static constant erred by about 25% against measured oxides. That one was 1.6 to 1.8 times too high for five of nine films with much La or Zr, and only 0.4 to 0.6 of the four highest measured constants, those of Nb₂O₅, SrTa₂O₆, LaLuO₃ and a bismuth borate.", "electronic_dielectric_constant": 4.84, "static_dielectric_constant": 18.2, "mean_born_charges_e": {"Al": 2.79, "Hf": 4.53, "La": 4.3, "N": -2.94, "O": -2.49, "Zr": 4.68}}, "run_times": ["r²SCAN+rVV10 relaxation, perturbation theory with a field and Allen–Feldman sums in our DFT code (101 atoms): 683 s on 16 vCPUs (AMD EPYC)."]}